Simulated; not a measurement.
{"material": "amorphous SiO₂/largely crystalline HfO₂ with an oxide layer of 75% Ge and 25% Ce", "family": "dipole layers between amorphous silica and largely crystalline hafnia", "design": {"dopant": "Ge", "codopant": "Ce", "share": 25}, "added_cations_1e14_per_cm2": {"Ce": 1.81, "Ge": 5.44}, "method": "Learned potentials made this structure. NEP89 quenched the two films, and PET-MAD relaxed them, and then, with every mass set to 25 u, melted the middle of the stack at 5000 K, held it at 3200 K for 4.5 ps, cooled it to 1400 K in 9 ps and then to 100 K, and relaxed it. r²SCAN at 500 eV (PAW, Γ point, dipole correction) then relaxed it for up to 12 steps, towards 0.12 eV/Å. Atoms tagged 0 stayed where the potentials put them, and those tagged 2 moved as one body. The undoped stacks' and crystalline oxides' values were calculated beforehand in the DFT code, with the same PAW files. A threshold shift is the vacuum step of a blank, which is the same stack with a layer of HfO₂, less this stack's.", "check_against_measurements": "This method missed its check: for six elements, differences between mean shifts were 0.32 V off, where 0.25 was allowed and predicting no change gives 0.44. That supports a large change's direction, and not its size. The other quantities are unchecked. No measured shift was compared for Ce. No measured shift was compared for Ge.", "limits": "There is no silicon channel, gate metal or fixed charge, and the layer was put at the interface by hand. The potentials have no explicit long-range electrostatics. PET-MAD's energies favour large dipoles more than r²SCAN's do, so it probably exaggerates differences between layers. The slab's free faces can set its gap. The melt's height is fixed by an assumed volume for each oxide, which the added thickness mostly repeats.", "note": "This is one small glass. Its step scatters from glass to glass by 0.6 to 1.2 V, depending on the layer, so only the mean of many is a prediction. A state's shares are as the DFT code divides it among the atoms, and another division would give other shares.", "zero_of_the_shifts": "The blank only adds HfO₂ to HfO₂, which should shift nothing, yet its vacuum step lies 0.26 ± 0.05 V from that of the stack with no layer, for an unknown cause. So the zero of these shifts is unsure by about that much, and those from the blank were mostly more negative than the measured ones.", "threshold_shift_of_all_cells_V": {"mean": -0.281, "standard_error": 0.07, "cells": 121, "mean_from_the_stack_with_no_layer": -0.006}, "r2SCAN": {"vacuum_step_hafnia_less_silica_eV": -1.868, "slab_gap_eV": 1.443, "highest_filled_state_shares": {"O": 0.95, "Si": 0.0, "Hf": 0.04, "Ge": 0.0, "Ce": 0.0}, "lowest_empty_state_shares": {"O": 0.03, "Si": 0.0, "Hf": 0.0, "Ge": 0.0, "Ce": 0.97}, "threshold_shift_V": 0.166, "largest_force_left_eV_per_angstrom": 0.092, "dopants": {"Ce": {"effective_coordination_number": 3.47, "oxygen_bond_angstrom": 2.159, "share_of_its_oxygens_on_Si": 0.0, "share_of_its_oxygens_on_Hf": 0.88}, "Ge": {"effective_coordination_number": 4.2, "oxygen_bond_angstrom": 1.782, "share_of_its_oxygens_on_Si": 0.17, "share_of_its_oxygens_on_Hf": 0.71}}, "Si_O_Si_bridges": 44, "oxygens_on_one_Si": 8, "O_O_bonds": 0}, "structure_from_the_learned_potentials": {"cell_angstrom": [10.5, 10.5, 29.0], "elements": "O O O O O Si Si Si Si O Si Si O O O O O O O O Si Si O O Si Si O O O O Si O O Si Si O O Si O O Si Si Si Si O Si O O O O O O Si Si O O O Si O O O O O Si O O O O O Si O O Hf O Hf Hf Hf Hf O O O O O O O O O O O Hf O O O O O O O O O O O O O O Hf Hf Hf O O O O O Hf Hf Hf O O O O O Hf Hf Hf Hf Hf Hf O Hf O Hf Hf O O O O O Hf Hf O O Hf O O O O Ge O O O Ge Ge O Ge Ge O Ce O O O O O Ge O O O Ce O O", "tags": "011010011110010011100101011000111100001111111011100001110000000000111001221111211121211221222121121212211212212121211212122122221122111121222112111111111111111111111111", "positions_angstrom": [[1.5, 6.109, 8.55], [0.498, 3.511, 10.215], [0.468, 10.151, 11.564], [9.453, 1.032, 5.223], [0.097, 7.478, 12.061], [4.208, 8.184, 6.228], [9.647, 2.476, 6.018], [9.459, 6.406, 11.581], [0.939, 8.622, 11.244], [4.247, 9.992, 11.097], [7.005, 4.435, 9.449], [3.072, 6.487, 8.416], [7.533, 4.379, 7.919], [8.908, 8.694, 14.574], [8.498, 3.562, 5.604], [2.8, 2.696, 7.542], [2.116, 1.455, 9.8], [9.728, 4.85, 12.088], [5.176, 7.633, 11.757], [9.347, 2.106, 7.581], [7.524, 4.675, 6.333], [9.611, 3.535, 11.08], [7.769, 8.031, 7.662], [3.204, 3.648, 10.445], [6.704, 9.218, 7.691], [0.2, 7.018, 8.903], [8.071, 7.018, 12.156], [3.265, 4.152, 5.458], [8.193, 6.123, 5.948], [9.105, 8.671, 5.422], [3.086, 8.351, 15.134], [4.829, 2.331, 12.123], [9.247, 0.47, 9.701], [9.554, 0.448, 11.287], [9.963, 10.041, 5.734], [0.976, 9.902, 5.215], [5.645, 8.907, 6.506], [2.952, 1.328, 8.406], [6.399, 0.793, 10.603], [1.548, 8.798, 15.191], [5.14, 6.319, 10.769], [3.954, 8.71, 12.089], [1.867, 2.783, 10.728], [4.7, 3.559, 11.061], [9.623, 6.338, 9.929], [2.338, 2.895, 5.985], [8.466, 10.049, 12.068], [3.83, 6.593, 9.851], [6.476, 5.944, 9.878], [3.351, 7.867, 7.581], [0.69, 3.065, 5.853], [9.98, 10.101, 7.356], [4.397, 5.188, 6.096], [5.226, 10.437, 9.858], [5.889, 9.161, 9.111], [2.202, 1.524, 15.249], [5.934, 4.643, 5.893], [2.359, 10.478, 5.83], [3.961, 5.355, 7.664], [3.424, 9.337, 5.408], [2.252, 0.192, 7.462], [2.692, 1.472, 5.235], [4.458, 0.77, 8.67], [8.807, 7.499, 6.555], [10.143, 7.243, 7.418], [4.354, 6.725, 5.481], [0.702, 8.369, 9.65], [8.249, 3.827, 10.279], [5.74, 3.467, 9.799], [9.003, 0.622, 8.138], [7.481, 0.161, 7.708], [2.467, 8.312, 11.605], [3.999, 5.063, 23.356], [5.149, 3.312, 23.781], [0.267, 7.43, 18.716], [7.581, 8.692, 13.159], [3.467, 2.386, 16.468], [10.226, 8.746, 15.998], [10.398, 3.322, 23.785], [9.164, 7.362, 19.97], [1.529, 3.218, 20.174], [5.972, 7.916, 18.118], [2.706, 3.32, 23.732], [7.188, 1.944, 13.373], [5.469, 5.063, 21.967], [2.072, 1.642, 17.926], [2.267, 4.762, 17.648], [5.468, 8.565, 21.965], [10.395, 10.321, 23.78], [1.357, 2.927, 14.242], [7.953, 10.319, 23.731], [7.995, 8.569, 21.773], [5.47, 1.566, 21.962], [6.0, 10.013, 13.139], [2.704, 10.316, 23.728], [0.569, 4.565, 15.455], [0.55, 6.63, 16.849], [2.748, 1.572, 21.773], [1.302, 0.286, 20.113], [2.746, 8.57, 21.768], [9.53, 2.026, 11.725], [5.146, 10.315, 23.778], [5.143, 6.813, 23.78], [5.48, 4.893, 17.299], [2.399, 4.944, 19.637], [1.334, 10.322, 22.255], [3.061, 1.724, 19.669], [7.997, 5.068, 21.776], [10.394, 6.818, 23.781], [9.886, 2.657, 17.427], [7.952, 6.822, 23.731], [4.726, 1.763, 18.152], [6.587, 3.316, 22.255], [0.306, 0.554, 18.473], [1.337, 3.322, 22.257], [1.678, 6.927, 20.053], [6.469, 10.089, 20.044], [7.998, 1.571, 21.774], [6.528, 3.201, 20.097], [7.956, 3.319, 23.732], [6.497, 5.73, 15.858], [3.996, 8.564, 23.354], [9.247, 8.568, 23.359], [5.663, 4.869, 19.252], [6.583, 6.815, 22.256], [9.25, 5.068, 23.36], [2.702, 6.82, 23.724], [4.002, 1.565, 23.356], [2.955, 4.002, 15.263], [9.792, 4.717, 17.198], [6.585, 10.317, 22.255], [0.218, 8.57, 21.969], [3.777, 8.703, 13.708], [8.88, 0.026, 19.032], [7.908, 4.796, 18.612], [4.133, 6.228, 19.578], [9.25, 1.571, 23.36], [7.766, 8.776, 19.079], [0.22, 1.574, 21.969], [2.748, 5.065, 21.771], [1.332, 6.819, 22.252], [6.792, 6.534, 20.151], [8.999, 8.115, 17.566], [0.218, 5.069, 21.967], [3.809, 10.274, 19.666], [6.461, 2.612, 14.811], [6.807, 10.105, 17.234], [4.047, 9.049, 16.31], [7.594, 2.198, 16.159], [6.088, 1.062, 12.319], [8.514, 5.684, 19.984], [6.325, 7.729, 15.283], [2.053, 5.435, 16.037], [9.306, 1.792, 15.966], [6.266, 4.323, 14.56], [6.736, 1.386, 18.77], [3.976, 3.667, 19.651], [4.939, 5.023, 11.742], [8.374, 5.434, 16.103], [1.742, 2.618, 12.338], [0.874, 9.192, 17.965], [5.788, 8.829, 16.594], [3.114, 6.714, 15.443], [5.007, 1.872, 15.353], [9.934, 0.221, 16.415], [4.113, 8.372, 19.754], [10.28, 5.323, 19.101], [9.984, 2.295, 14.484]]}, "structure_after_r2SCAN": {"cell_angstrom": [10.5, 10.5, 29.0], "elements": "O O O O O Si Si Si Si O Si Si O O O O O O O O Si Si O O Si Si O O O O Si O O Si Si O O Si O O Si Si Si Si O Si O O O O O O Si Si O O O Si O O O O O Si O O O O O Si O O Hf O Hf Hf Hf Hf O O O O O O O O O O O Hf O O O O O O O O O O O O O O Hf Hf Hf O O O O O Hf Hf Hf O O O O O Hf Hf Hf Hf Hf Hf O Hf O Hf Hf O O O O O Hf Hf O O Hf O O O O Ge O O O Ge Ge O Ge Ge O Ce O O O O O Ge O O O Ce O O", "tags": "011010011110010011100101011000111100001111111011100001110000000000111001221111211121211221222121121212211212212121211212122122221122111121222112111111111111111111111111", "positions_angstrom": [[1.5, 6.109, 8.55], [0.531, 3.661, 10.068], [0.563, 10.212, 11.528], [9.453, 1.032, 5.223], [0.176, 7.546, 12.054], [4.208, 8.184, 6.228], [9.647, 2.476, 6.018], [9.507, 6.498, 11.6], [1.01, 8.677, 11.22], [4.324, 10.066, 11.069], [7.042, 4.499, 9.448], [3.072, 6.487, 8.416], [7.533, 4.379, 7.919], [9.129, 9.01, 14.456], [8.498, 3.562, 5.604], [2.8, 2.696, 7.542], [2.095, 1.502, 9.774], [9.839, 4.935, 12.06], [5.196, 7.678, 11.744], [9.347, 2.106, 7.581], [7.524, 4.675, 6.333], [9.695, 3.646, 11.015], [7.769, 8.031, 7.662], [3.264, 3.72, 10.22], [6.704, 9.218, 7.691], [0.222, 7.055, 8.899], [8.152, 7.12, 12.249], [3.265, 4.152, 5.458], [8.193, 6.123, 5.948], [9.105, 8.671, 5.422], [3.303, 8.714, 15.054], [4.808, 2.38, 12.015], [9.303, 0.483, 9.679], [9.676, 0.541, 11.237], [9.963, 10.041, 5.734], [0.976, 9.902, 5.215], [5.645, 8.907, 6.506], [2.952, 1.328, 8.406], [6.467, 0.861, 10.526], [1.769, 9.171, 15.049], [5.14, 6.369, 10.752], [4.018, 8.801, 12.036], [1.901, 2.921, 10.554], [4.7, 3.615, 10.965], [9.62, 6.449, 9.946], [2.338, 2.895, 5.985], [8.56, 10.204, 12.023], [3.828, 6.645, 9.844], [6.489, 5.999, 9.882], [3.351, 7.867, 7.581], [0.69, 3.065, 5.853], [9.98, 10.101, 7.356], [4.397, 5.188, 6.096], [5.288, 10.484, 9.827], [5.912, 9.171, 9.117], [2.367, 2.009, 15.087], [5.934, 4.643, 5.893], [2.359, 10.478, 5.83], [3.961, 5.355, 7.664], [3.424, 9.337, 5.408], [2.252, 0.192, 7.462], [2.692, 1.472, 5.235], [4.458, 0.77, 8.67], [8.807, 7.499, 6.555], [10.143, 7.243, 7.418], [4.354, 6.725, 5.481], [0.789, 8.394, 9.63], [8.294, 3.939, 10.295], [5.802, 3.507, 9.774], [9.003, 0.622, 8.138], [7.481, 0.161, 7.708], [2.525, 8.368, 11.64], [4.406, 5.574, 23.044], [5.556, 3.822, 23.469], [0.611, 7.86, 18.479], [7.695, 8.892, 13.15], [3.663, 2.957, 16.209], [10.449, 9.186, 15.823], [10.806, 3.832, 23.473], [9.657, 7.745, 19.879], [1.935, 3.728, 19.867], [6.342, 8.566, 17.972], [3.114, 3.83, 23.42], [7.311, 2.269, 13.092], [5.876, 5.574, 21.655], [2.388, 2.094, 17.695], [2.793, 4.964, 17.306], [5.875, 9.075, 21.653], [10.802, 10.831, 23.468], [1.525, 3.338, 14.002], [8.36, 10.83, 23.418], [8.402, 9.079, 21.461], [5.877, 2.077, 21.65], [6.179, 10.268, 13.159], [3.111, 10.827, 23.416], [0.781, 4.935, 15.281], [0.927, 6.92, 16.709], [3.155, 2.082, 21.461], [1.759, 0.705, 19.833], [3.153, 9.081, 21.456], [9.694, 2.124, 11.62], [5.553, 10.826, 23.466], [5.55, 7.324, 23.468], [5.87, 5.358, 17.02], [2.835, 5.422, 19.311], [1.741, 10.832, 21.943], [3.448, 2.23, 19.381], [8.404, 5.578, 21.463], [10.802, 7.328, 23.469], [10.103, 3.072, 17.226], [8.359, 7.332, 23.419], [5.016, 2.366, 17.871], [6.994, 3.826, 21.943], [0.675, 0.963, 18.238], [1.744, 3.832, 21.945], [2.114, 7.41, 19.724], [6.937, 10.634, 19.78], [8.406, 2.081, 21.462], [6.928, 3.683, 19.772], [8.363, 3.83, 23.42], [6.791, 6.146, 15.512], [4.403, 9.075, 23.041], [9.654, 9.079, 23.046], [6.086, 5.381, 18.969], [6.99, 7.326, 21.944], [9.657, 5.578, 23.047], [3.109, 7.331, 23.412], [4.409, 2.076, 23.044], [3.155, 4.464, 14.837], [10.013, 5.143, 16.962], [6.992, 10.827, 21.943], [0.625, 9.081, 21.656], [3.975, 9.025, 13.629], [9.336, 0.344, 18.862], [8.257, 5.304, 18.337], [4.54, 6.758, 19.215], [9.657, 2.081, 23.048], [8.19, 9.159, 19.101], [0.627, 2.085, 21.657], [3.154, 5.576, 21.459], [1.739, 7.33, 21.94], [7.243, 7.069, 19.849], [9.325, 8.496, 17.458], [0.625, 5.58, 21.654], [4.352, 10.839, 19.4], [6.683, 3.023, 14.529], [6.919, 10.792, 16.752], [4.274, 9.383, 16.244], [7.83, 2.706, 15.9], [6.17, 1.234, 12.224], [8.96, 6.105, 19.726], [6.571, 8.182, 15.095], [2.303, 5.788, 15.796], [9.526, 2.218, 15.762], [6.563, 4.732, 14.233], [6.991, 1.827, 18.404], [4.401, 4.197, 19.437], [4.895, 5.06, 11.693], [8.656, 5.908, 15.812], [1.842, 2.834, 12.158], [1.235, 9.605, 17.718], [6.06, 9.328, 16.391], [3.378, 7.098, 15.352], [5.202, 2.395, 15.119], [10.148, 0.638, 16.216], [4.32, 8.897, 19.363], [10.624, 5.718, 18.865], [10.157, 2.69, 14.265]]}, "run_times": ["melt and quench of 2 cells with the learned potential PET-MAD, 64 runs (168 atoms): 2,099 to 6,248 s each on 4 vCPUs (AMD EPYC, Intel Xeon).", "r²SCAN relaxation, 127 runs (168 atoms): 336 to 10,335 s each on 16 vCPUs (AMD EPYC, Intel Xeon).", "HSE06 single point, 4 runs (168 atoms): 605 to 1,280 s each on 16 vCPUs (AMD EPYC, Intel Xeon)."]}